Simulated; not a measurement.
{"formula": "InAs", "crystal": "InAs", "space_group": "F-43m", "property": "how much a point defect lowers the lattice thermal conductivity", "of": {"defect": "Ge on As's site", "site": "4c (0.25, 0.25, 0.25)", "charge": 0, "unpaired_electrons": 1, "masses_amu": {"Ge": 72.6, "As": 74.9}, "1e20_per_cm3_as_percent_of_the_atoms": 0.29}, "method": {"programs": "VASP 6.6.1, with our own scripts for the relaxations and force constants", "steps": ["The defect's spin and starting structure were taken from a separate search of ours in VASP, among several structures.", "The aim was to relax it in r²SCAN in supercells of 64 and 216 sites, and in HSE06 and PBEsol in 64, and to take its force constants from moving the nearby atoms by ±0.02 Å, for its scattering of phonons. The runs have a cutoff of 420 eV and one k-point, away from Γ, but for r²SCAN's relaxation in the small supercell, which has 4 symmetric ones."], "sites_in_the_supercells": {"small": 64, "large": 216}}, "no_result": "Relaxed in r²SCAN, in the small supercell with 4 symmetric k-points, its highest filled level lies only 0.02 eV below the lowest empty one of that spin. Its vibrations would then mix those levels, which force constants don't describe.", "structure": {"host": {"cell_in_Å": {"r²SCAN": {"a": 6.131}, "HSE06": {"a": 6.109}, "PBEsol": {"a": 6.123}}, "sites_in_r²SCAN": [["In", "4a", 0.0, 0.0, 0.0], ["As", "4c", 0.25, 0.25, 0.25]], "starting_structure": "a measured one from the Crystallography Open Database"}}, "run_times": ["r²SCAN relaxation in VASP (64 atoms): 700 s on 32 vCPUs (Intel Xeon)."]}